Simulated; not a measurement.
{"material": "amorphous Si₆₆Al₁₈La₁₆ oxynitride with 59% N", "family": "silicate glasses and oxynitrides", "design": {"base": "Si", "second": "La", "second_percent": 16, "third": "Al", "third_percent": 18, "fourth": null, "fourth_percent": 0, "nitrogen": 59}, "nominal_atomic_percent": {"Al": 7.46, "La": 6.63, "N": 34.55, "O": 24.01, "Si": 27.35}, "method": "One cell of this glass, which learned potentials quenched from the melt and DFT then relaxed. One cell's values scatter about the glass's. Springs kept the hot anions from pairing. So fast a quench leaves more disorder than a real glass has, and the composition may really crystallise or unmix. VASP then calculated the cells in r²SCAN+rVV10 at one k-point, without spin. A cell counts as relaxed if no force is over 0.15 eV/Å. A learned potential proposes how the ions follow a strain or a field, and directions in which it slides are pinned. That can leave one cell's modulus a fifth too high. The moduli are Voigt's averages, an upper bound. Neighbours are counted within 1.32 times the cation's usual distance to its three nearest anions, and their means are over the cations. The mean bond length averages each kind of bond's median. The formation energy is from the elements' crystals and molecules, whose runs had their own cutoff and k-meshes, with no correction. The electrons' responses are plain r²SCAN's. The spectrum is of independent electrons on a finer mesh, with the empty bands raised by HSE06's shift. Tauc's line is fitted where α is 30,000 to 200,000 per cm, and no gap is given where it ends well below the cells' lowest transitions. The index is at 633 nm, from ε∞ in a finite field, with that spectrum's dispersion.", "check_against_measurements": {"summary": "Against measurements on dense films and bulk glasses of oxides and oxynitrides, this method's mean error, and its root-mean-square error in a change, were: density 1% low and 5% (45 cases); Young's modulus 18% low and 21% (29 cases); index 1% high and 3% (34 cases); dielectric constant κ 3% low and 37% (76 cases); Tauc gap 13% low and 23% (31 cases, and 1 with no value). Over amorphous materials of all sorts, they were 1% high and 2% for 50 bond lengths, and 1% high and 13% for 53 coordination numbers. No formation energy or thermal conductivity was compared.", "properties": {"density": {"bar": "met", "least_change_taken_as_resolved": "12%"}, "Young's modulus": {"bar": "missed, with an error in a change of 21% (23% among films), against a bar of 11% and 64% for predicting no change", "least_change_taken_as_resolved": "26%"}, "refractive index": {"bar": "missed, with an error in a change of 4.1% among films, against a bar of 3.5% and 19% for predicting no change", "least_change_taken_as_resolved": "7%"}, "dielectric constant κ": {"bar": "missed, with an error in a change of 37% (45% among films), against a bar of 15% and 90% for predicting no change", "least_change_taken_as_resolved": "45%"}, "Tauc gap": {"bar": "missed, with an error in a change of 23%, against a bar of 9% and 39% for predicting no change", "least_change_taken_as_resolved": "26%"}, "mean bond length": {"bar": "missed, with an error in a change of 2.7% among films, against a bar of 2% and 22% for predicting no change", "least_change_taken_as_resolved": "4%"}, "mean coordination number": {"bar": "missed, with an error in a change of 13% (15% among films), against a bar of 10% and 69% for predicting no change", "least_change_taken_as_resolved": "17%"}}}, "atoms_in_the_cell": {"Al": 7, "La": 7, "N": 34, "O": 24, "Si": 27}, "density_g_per_cm3": 3.732, "youngs_modulus_gpa": 142.367, "mean_coordination": 4.512, "mean_bond_length_angstrom": 1.954, "formation_energy_ev_per_atom": -1.998, "bulk_modulus_gpa": 100.594, "shear_modulus_gpa": 56.31, "failures": [], "structure_from_the_learned_potential": {"cubic_cell_side_angstrom": 10.755, "positions_angstrom": {"Al": [[8.814, 4.82, 3.613], [9.759, 0.923, 10.51], [3.089, 7.541, 3.676], [4.695, 10.023, 0.276], [6.129, 7.433, 9.928], [7.194, 6.954, 2.403], [9.055, 0.073, 4.143]], "La": [[7.05, 2.093, 0.991], [9.894, 4.359, 0.152], [2.373, 9.597, 5.917], [2.728, 2.736, 0.415], [2.533, 3.251, 4.416], [4.098, 6.235, 6.486], [10.527, 7.58, 8.385]], "N": [[0.469, 7.867, 5.826], [9.346, 10.081, 6.014], [1.681, 0.596, 7.4], [4.069, 8.044, 5.089], [4.349, 8.197, 10.384], [0.324, 7.41, 2.259], [2.111, 6.087, 4.207], [10.32, 9.589, 3.745], [2.317, 9.197, 3.331], [7.851, 3.826, 5.044], [1.056, 1.146, 10.387], [8.336, 8.293, 1.667], [1.441, 4.332, 9.635], [9.614, 1.798, 4.313], [8.804, 2.477, 9.851], [10.169, 10.557, 8.773], [7.039, 1.019, 5.282], [7.649, 0.07, 2.897], [5.676, 0.344, 9.857], [1.76, 7.122, 9.904], [2.151, 9.77, 9.699], [5.973, 5.906, 8.917], [6.505, 9.012, 5.948], [3.682, 1.968, 8.906], [8.296, 7.147, 7.625], [3.31, 0.109, 1.309], [6.601, 6.073, 6.13], [10.544, 5.332, 4.201], [1.248, 5.737, 7.045], [8.922, 1.958, 7.056], [4.953, 10.316, 3.863], [1.368, 5.083, 1.424], [2.192, 3.264, 6.825], [8.171, 10.69, 0.116]], "O": [[8.135, 4.426, 8.118], [1.006, 2.667, 2.7], [5.171, 0.397, 7.192], [4.9, 4.405, 4.95], [0.648, 9.85, 1.291], [6.051, 6.712, 0.874], [3.206, 8.185, 7.791], [9.144, 3.557, 2.367], [3.659, 4.793, 8.402], [8.831, 5.923, 1.983], [3.716, 7.011, 2.197], [9.792, 1.419, 1.483], [8.653, 7.687, 4.928], [5.69, 1.975, 2.855], [2.796, 1.014, 4.051], [6.449, 2.436, 8.289], [9.791, 6.748, 10.551], [3.788, 5.593, 0.038], [6.025, 9.594, 1.265], [7.077, 8.695, 9.419], [6.219, 7.89, 3.482], [7.608, 10.656, 7.938], [7.012, 5.447, 3.435], [5.221, 3.574, 10.522]], "Si": [[7.298, 5.779, 7.755], [5.462, 8.792, 4.536], [9.943, 8.721, 5.151], [2.876, 8.243, 9.375], [0.897, 5.893, 2.913], [1.081, 0.157, 8.911], [6.258, 0.712, 3.701], [9.283, 0.272, 7.384], [10.174, 2.304, 2.787], [3.371, 10.582, 3.094], [9.601, 7.261, 1.346], [7.627, 9.79, 1.532], [5.213, 1.365, 8.574], [1.828, 10.536, 0.448], [7.554, 7.593, 6.137], [8.096, 2.787, 8.349], [0.794, 6.197, 5.437], [2.602, 1.92, 7.667], [4.82, 4.805, 9.578], [7.164, 10.266, 9.585], [6.579, 10.625, 6.506], [0.714, 9.023, 2.698], [4.419, 6.949, 0.841], [1.955, 4.53, 7.979], [6.476, 4.811, 4.882], [1.901, 5.677, 10.663], [8.372, 2.283, 5.409]]}}, "structure_relaxed_by_dft": {"cubic_cell_side_angstrom": 10.734, "positions_angstrom": {"Al": [[8.785, 4.806, 3.598], [9.74, 0.917, 10.485], [3.098, 7.504, 3.672], [4.693, 10.031, 0.281], [6.121, 7.413, 9.906], [7.178, 6.943, 2.391], [9.07, 0.073, 4.132]], "La": [[7.051, 2.088, 0.996], [9.852, 4.335, 0.119], [2.359, 9.6, 5.889], [2.704, 2.757, 0.469], [2.515, 3.241, 4.419], [4.085, 6.224, 6.492], [10.548, 7.565, 8.371]], "N": [[0.469, 7.846, 5.831], [9.326, 10.071, 5.994], [1.676, 0.593, 7.383], [4.063, 8.016, 5.092], [4.339, 8.188, 10.379], [0.327, 7.383, 2.238], [2.099, 6.069, 4.209], [10.337, 9.569, 3.748], [2.339, 9.157, 3.302], [7.824, 3.815, 5.009], [1.035, 1.153, 10.36], [8.323, 8.273, 1.65], [1.42, 4.325, 9.618], [9.612, 1.802, 4.301], [8.779, 2.462, 9.829], [10.147, 10.539, 8.745], [7.021, 1.034, 5.277], [7.647, 0.059, 2.908], [5.671, 0.37, 9.838], [1.762, 7.11, 9.905], [2.154, 9.761, 9.69], [5.964, 5.879, 8.9], [6.489, 9.01, 5.949], [3.668, 1.988, 8.898], [8.292, 7.139, 7.606], [3.305, 0.131, 1.315], [6.589, 6.063, 6.113], [10.511, 5.316, 4.192], [1.237, 5.725, 7.044], [8.91, 1.967, 7.038], [4.945, 10.299, 3.865], [1.359, 5.047, 1.422], [2.196, 3.262, 6.802], [8.167, 10.653, 0.106]], "O": [[8.145, 4.43, 8.109], [1.02, 2.629, 2.655], [5.141, 0.422, 7.178], [4.872, 4.396, 4.938], [0.654, 9.832, 1.287], [6.05, 6.689, 0.868], [3.153, 8.179, 7.778], [9.13, 3.546, 2.349], [3.645, 4.775, 8.391], [8.813, 5.899, 1.97], [3.736, 6.921, 2.218], [9.755, 1.39, 1.481], [8.638, 7.672, 4.913], [5.685, 1.966, 2.841], [2.775, 0.993, 4.066], [6.43, 2.47, 8.252], [9.763, 6.716, 10.509], [3.78, 5.578, 0.032], [6.018, 9.588, 1.263], [7.03, 8.689, 9.366], [6.224, 7.888, 3.479], [7.588, 10.665, 7.92], [6.986, 5.447, 3.423], [5.22, 3.558, 10.526]], "Si": [[7.294, 5.775, 7.737], [5.451, 8.773, 4.536], [9.929, 8.702, 5.146], [2.867, 8.236, 9.376], [0.891, 5.867, 2.906], [1.078, 0.158, 8.894], [6.257, 0.707, 3.702], [9.272, 0.283, 7.361], [10.157, 2.29, 2.766], [3.374, 10.559, 3.088], [9.581, 7.238, 1.332], [7.623, 9.775, 1.531], [5.196, 1.396, 8.564], [1.822, 10.541, 0.448], [7.539, 7.593, 6.128], [8.081, 2.788, 8.328], [0.779, 6.169, 5.432], [2.602, 1.918, 7.654], [4.811, 4.778, 9.562], [7.144, 10.255, 9.561], [6.554, 10.628, 6.498], [0.73, 8.989, 2.685], [4.411, 6.929, 0.844], [1.944, 4.511, 7.967], [6.451, 4.8, 4.866], [1.883, 5.657, 10.648], [8.361, 2.284, 5.394]]}}, "run_times": ["melt and quench on the learned potential PET-MAD-S 1.6 (with VASP's single points, to correct its pressure), 6 runs (94 to 101 atoms): 7,857 to 9,629 s each on 4 vCPUs (AMD EPYC).", "r²SCAN+rVV10 relaxation in VASP, 6 runs (94 to 101 atoms): 279 to 1,200 s each on 16 vCPUs (AMD EPYC, Intel Xeon).", "r²SCAN response to a field in VASP, 4 runs (94 to 99 atoms): 1,143 to 1,733 s each on 16 vCPUs (AMD EPYC).", "r²SCAN+rVV10 force constants in VASP, 4 runs (94 to 99 atoms): 530 to 850 s each on 16 vCPUs (AMD EPYC).", "r²SCAN+rVV10 elastic constants in VASP, 6 runs (94 to 101 atoms): 706 to 1,287 s each on 16 vCPUs (AMD EPYC, Intel Xeon).", "HSE06 levels in VASP, 4 runs (94 to 99 atoms): 148 to 177 s each on 16 vCPUs (AMD EPYC, Intel Xeon).", "r²SCAN optical spectrum in VASP, 4 runs (94 to 99 atoms): 444 to 1,122 s each on 16 vCPUs (AMD EPYC, Intel Xeon)."]}